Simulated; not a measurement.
{"formula": "La2NiIr4Si3", "space_group": "P-4m2", "property": "electric field gradients and quadrupole couplings", "method": {"name": "r²SCAN", "program": "our DFT code", "known_error": "These runs use our DFT code's usual PAW data, as the ground state did."}, "notes": ["The gradients are for atoms at rest. Vzz is the tensor's principal value of largest size. A coupling is the size of eQVzz/h, for the isotope's tabulated quadrupole moment Q (Stone, IAEA, INDC(NDS)-0833, 2021). A site's number counts its element's sites in the structure's order.", "Spin–orbit coupling is left out, which can move the gradients at and beside Ir. In our tests it moved some heavy elements' by next to nothing, and Bi's in Bi₂Se₃ by over half.", "The gradients are those of the magnetic state, whose order, uneven filling of the orbitals or slight distortion can give a site a gradient or an asymmetry that the structure's symmetry forbids. Where it makes a site's atoms differ, the largest is given. An NQR line leaves out the hyperfine field of that order, which would split it.", "The remaining notes are on the crystal's structure and ground state.", "r²SCAN can give a metal moments that are too large, or that the real one lacks, and can choose the wrong order."], "caution": "Some of these results are doubtful; see the notes after them.", "values": {"sites": {"La": {"Vzz_1e21_V_per_m2": 3.3, "asymmetry": 0.45, "isotope": "139La", "quadrupole_coupling_size_MHz": 16.5, "highest_NQR_line_MHz": 3.45}, "Ni": {"Vzz_1e21_V_per_m2": 0.01}, "Ir1": {"Vzz_1e21_V_per_m2": 10.3, "asymmetry": 0.0, "Vzz_axis": "along c", "isotope": "191Ir", "quadrupole_coupling_size_MHz": 203, "highest_NQR_line_MHz": 101}, "Ir2": {"Vzz_1e21_V_per_m2": 11.8, "asymmetry": 0.0, "Vzz_axis": "along c", "isotope": "191Ir", "quadrupole_coupling_size_MHz": 234, "highest_NQR_line_MHz": 117}, "Ir3": {"Vzz_1e21_V_per_m2": 17.4, "asymmetry": 0.96, "Vzz_axis": "at right angles to c", "isotope": "191Ir", "quadrupole_coupling_size_MHz": 343, "highest_NQR_line_MHz": 197}, "Si1": {"Vzz_1e21_V_per_m2": -2.01, "asymmetry": 0.0}, "Si2": {"Vzz_1e21_V_per_m2": -1.84, "asymmetry": 0.08}}}, "structure": {"cell": {"a": 4.166, "c": 10.058}, "sites": [["La", "2g", 0, 0.5, 0.2428], ["Ni", "1a", 0, 0, 0], ["Ir", "1c", 0.5, 0.5, 0.5], ["Ir", "1d", 0, 0, 0.5], ["Ir", "2g", 0, 0.5, 0.869], ["Si", "1b", 0.5, 0.5, 0], ["Si", "2g", 0, 0.5, 0.6257]], "relaxed_in": "r²SCAN", "starting_structure": "a calculated one from the Alexandria database"}, "ground_state": {"method": "r²SCAN", "program": "our DFT code", "energy_above_hull_meV_per_atom": 54, "magnetic_order": "antiferromagnetic", "kind_of_order_is_decided_in_this_method": false}, "notes_on_the_results": {"notes": ["By Löwdin's projections in our DFT code, Ir1's d orbitals hold 8.07 electrons, and dxy + dx²−y² − (dxz + dyz)/2 − dz² is −0.19, with z along the axis of Vzz; Ir2's d orbitals hold 8.08 electrons, and dxy + dx²−y² − (dxz + dyz)/2 − dz² is −0.22, with z along the axis of Vzz; Ir3's d orbitals hold 8.13 electrons, and dxy + dx²−y² − (dxz + dyz)/2 − dz² is −0.07, with z along the axis of Vzz. These counts move charge from anions to cations, so they compare only between sites with like neighbours, and to about 0.03 electron. A positive imbalance makes Vzz more positive, but uneven p orbitals, which aren't counted, often outweigh it.", "The gradient at Ir1, Ir2 and Ir3 is less sure than the known error says.", "The gradient at Ni is less sure than the known error says. In our repeats of gradients over 0.3 × 10²¹ V/m² that passed our other checks, our DFT code's and VASP's sizes differed by over a quarter at 17 of 48 sites of Ni, against 4% of the sites of most other elements.", "At La, Ni, Si1 and Si2, a coarser mesh of k-points may change the gradient by up to a quarter, or by 0.04 × 10²¹ V/m² where it is small.", "At Ni the asymmetry comes out as 0.00, and 61Ni's coupling and highest NQR line as 0.046 and 0.023 MHz. Only Vzz is given as a value, and it shows only that the gradient is near zero, since in a metal so small a one may be mostly the k-mesh's noise.", "Where the asymmetry is near 1, Vzz's sign and axis say little.", "The remaining notes are on the crystal's structure and ground state.", "The magnetic order is undecided, since the lowest states are too close to rank with confidence."]}, "run_times": {"this_property": ["Our DFT code, r²SCAN single point with electric field gradients (20 atoms, 576 k-points, spin-polarised): 5.5 min on 16 vCPUs (Intel Xeon).", "Our DFT code, r²SCAN single point with electric field gradients on a coarser k-mesh as a check (20 atoms, 288 k-points, spin-polarised): 15 min on 4 vCPUs (Intel Xeon).", "Our DFT code, r²SCAN single point (20 atoms, 288 k-points, spin-polarised): 64 s on 16 vCPUs (AMD EPYC).", "Together these used 2.7 vCPU-hours."]}}